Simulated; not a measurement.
{"formula": "YCu3Pd4O12", "space_group": "Im-3", "property": "Bader charges", "method": {"name": "r²SCAN+U (U = 3 eV on Cu), with Bader's analysis of the density", "program": "our DFT code", "known_error": "In our tests on over 100 crystals, our DFT code's and VASP's mean charges of an element differed by 0.01 e in the median, and by about 0.3 e at most, in perchlorates, where our DFT code's match a calculation with all the electrons."}, "notes": ["A Bader charge is not an oxidation state: in a salt it's usually smaller, and in an alloy it also counts how the atoms share the space.", "Our own script averages the atoms' charges, and gives any maximum of the density on a bond between two like atoms of a non-metal or metalloid to those atoms.", "Electrons between the atoms, as in an electride, count as an atom's unless the density has a maximum there.", "The remaining notes are on the crystal's structure and ground state.", "r²SCAN+U can choose the wrong magnetic order, or give one to a crystal that really has none."], "caution": "The crystal's structure or ground state is in some doubt; see the notes after the results.", "values": {"mean_charges_e": {"Y": 2.29, "Cu": 1.21, "Pd": 1.45, "O": -0.98}, "mean_basin_volumes_Å3": {"Y": 11.9, "Cu": 10.1, "Pd": 10.9, "O": 10.4}}, "structure": {"cell": {"a": 7.491}, "sites": [["Y", "2a", 0, 0, 0], ["Cu", "6b", 0, 0.5, 0.5], ["Pd", "8c", 0.25, 0.25, 0.25], ["O", "24g", 0, 0.1656, 0.2996]], "relaxed_in": "r²SCAN+U (U = 3 eV on Cu)", "starting_structure": "a calculated one from the Alexandria database"}, "ground_state": {"method": "r²SCAN+U", "program": "our DFT code", "energy_above_hull_meV_per_atom": 51, "magnetic_order": "ferromagnetic", "kind_of_order_is_decided_in_this_method": false}, "notes_on_the_results": {"notes": ["The remaining notes are on the crystal's structure and ground state.", "The magnetic order is undecided, since the lowest states are too close to rank with confidence.", "The crystal comes out as a metal with its U, which suits insulators: a U favours moments, and an order of charges or orbitals that would open a gap can be missed."]}, "run_times": {"this_property": ["Our DFT code, r²SCAN+U single point with Bader charges (20 atoms, 8×8×8 k-mesh, spin-polarised): 53 s on 16 vCPUs (Intel Xeon)."]}}